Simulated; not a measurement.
{"formula": "Ba3CeAl2O8", "space_group": "P-3m1", "property": "effective masses", "method": {"name": "r²SCAN without spin–orbit coupling or phonons, as the bare bands' conductivity masses, averaged over each edge's carriers at 300 K", "program": "The DFT code and BoltzTraP2 26.3.1"}, "notes": ["A carrier's mass is the harmonic mean over directions.", "The distance to the next band is the least at one k-point, among the states within 0.1 eV of the edge.", "A density-of-states mass gives the effective density of states at 300 K, and can lie under the conductivity mass where a band isn't parabolic.", "Values are capped at 50 mₑ. A heavier mass is only rough, and the interpolation's noise can make it far too light.", "The remaining notes are on the crystal's structure and ground state.", "The gap in r²SCAN is typically 20 to 30% too narrow, by our tests."], "caution": "Some of these results are doubtful; see the notes after them.", "values": {"electron_mass_mₑ": "over 50", "electron_masses_by_direction_mₑ": {"in the ab plane": "over 50", "along c": "over 50"}, "electron_density_of_states_mass_mₑ": 42, "effective_density_of_conduction_states_at_300_K_per_cm3": 6.9e+21, "conduction_bottom_at": "L", "distance_to_the_next_conduction_band_eV": 0.24, "hole_mass_mₑ": 6.8, "hole_masses_by_direction_mₑ": {"in the ab plane": 7.8, "along c": 5.4}, "hole_density_of_states_mass_mₑ": 10, "effective_density_of_valence_states_at_300_K_per_cm3": 8.2e+20, "valence_top_at": "Γ", "distance_to_the_next_valence_band_eV": 0.0}, "structure": {"cell": {"a": 5.897, "c": 7.512}, "sites": [["Ba", "1a", 0, 0, 0], ["Ba", "2d", "1/3", "2/3", 0.3224], ["Ce", "1b", 0, 0, 0.5], ["Al", "2d", "1/3", "2/3", 0.7802], ["O", "2d", "1/3", "2/3", 0.0073], ["O", "6i", 0.1735, 0.8265, 0.6824]], "relaxed_in": "r²SCAN", "starting_structure": "a calculated one from the Alexandria database"}, "ground_state": {"method": "r²SCAN", "program": "dft", "energy_above_hull_meV_per_atom": 55, "magnetic_order": "none"}, "notes_on_the_results": {"notes": ["Electrons, whose edge lies at L: 2800 mₑ in the ab plane and 460 along c, with a harmonic mean of 1000. Their density-of-states mass, with all bands and valleys, is 42.3 mₑ. At the edge's own wavevector, the next band lies 0.25 eV higher. Among the states within 0.1 eV of the edge, that vertical distance falls to about 0.24 eV.", "Two bands meet at the valence top, to within 5 meV.", "The gap of these bands, 1.73 eV, is well under HSE06's with spin–orbit coupling, 3.20, so their edges may be other states than the real ones, or have other shapes.", "The conduction band may be cerium's 4f, which r²SCAN misplaces."], "on_the_method": {"known_error": "We have no test on bands as narrow as its electrons' and holes', whose masses depend strongly on the functional, and whose real carriers often hop as small polarons."}}, "run_times": {"this_property": ["r²SCAN single point with band energies, 2 runs (14 atoms, 48 k-points): 13 s (bands at 38 k-points) and 15 s (bands at 41 k-points) on 4 vCPUs (Intel Xeon).", "r²SCAN single point with band energies, 3 runs (14 atoms, 48 k-points): from 7 s to 21 s (both of those: bands at 320 k-points) on 16 vCPUs, summing to 36 s.", "BoltzTraP2, band interpolation and Boltzmann transport (14 atoms, 7 bands, 212 irreducible k-points): 5 s on 4 vCPUs (AMD EPYC).", "Together these used 12 vCPU-minutes."]}}